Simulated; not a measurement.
{"formula": "KUSiO5(OH)", "space_group": "P2_1", "property": "electric field gradients and quadrupole couplings", "method": {"name": "r²SCAN", "program": "dft", "known_error": "In our tests on 74 crystals, 83 quadrupole couplings of various elements lay typically 10% from the measured ones, and within 25% four times in five, though small ones can be far off."}, "notes": ["The gradients are for atoms at rest. Vzz is the tensor's principal value of largest size. A coupling is the size of eQVzz/h, for the isotope's tabulated quadrupole moment Q (Stone, IAEA, INDC(NDS)-0833, 2021). A site's number counts its element's sites in the structure's order. The gradients are calculated with harder PAW data than usual, which can change the gradients at elements other than U by about a tenth.", "Spin–orbit coupling is left out, which can move the gradients at and beside U. In our tests it moved some heavy elements' by next to nothing, and Bi's in Bi₂Se₃ by over half.", "Our tests had no ²H. Where water or a CH₃, NH₃ or NH₄ group turns, a measured coupling is an average, and can be far smaller.", "The remaining notes are on the crystal's structure and ground state.", "Where empty 5f levels set the gap, that in r²SCAN can be far narrower than a hybrid functional's, and we haven't tested it against measurement.", "With spin–orbit coupling a gap in r²SCAN is usually too narrow, so it needn't be nearer the real one than the gap without."], "caution": "Some of these results are doubtful; see the notes after them.", "values": {"sites": {"K": {"Vzz_1e21_V_per_m2": 0.75, "asymmetry": 0.04, "isotope": "39K", "quadrupole_coupling_size_MHz": 1.1, "highest_NQR_line_MHz": 0.549}, "U": {"Vzz_1e21_V_per_m2": 90.4, "asymmetry": 0.08, "Vzz_axis": "towards a neighbouring O"}, "H": {"Vzz_1e21_V_per_m2": 4.01, "asymmetry": 0.03, "isotope": "2H", "quadrupole_coupling_size_MHz": 0.277, "highest_NQR_line_MHz": 0.21}, "Si": {"Vzz_1e21_V_per_m2": -2.01, "asymmetry": 0.49}, "O1": {"Vzz_1e21_V_per_m2": 1.2, "asymmetry": 0.35, "isotope": "17O", "quadrupole_coupling_size_MHz": 0.743, "highest_NQR_line_MHz": 0.218}, "O2": {"Vzz_1e21_V_per_m2": 1.35, "asymmetry": 0.14, "isotope": "17O", "quadrupole_coupling_size_MHz": 0.838, "highest_NQR_line_MHz": 0.251}, "O3": {"Vzz_1e21_V_per_m2": 4.1, "asymmetry": 0.87, "isotope": "17O", "quadrupole_coupling_size_MHz": 2.54, "highest_NQR_line_MHz": 0.686}, "O4": {"Vzz_1e21_V_per_m2": -4.37, "asymmetry": 0.99, "isotope": "17O", "quadrupole_coupling_size_MHz": 2.7, "highest_NQR_line_MHz": 0.716}, "O5": {"Vzz_1e21_V_per_m2": 12.0, "asymmetry": 0.49, "isotope": "17O", "quadrupole_coupling_size_MHz": 7.4, "highest_NQR_line_MHz": 2.13}, "O6": {"Vzz_1e21_V_per_m2": 4.17, "asymmetry": 0.22, "isotope": "17O", "quadrupole_coupling_size_MHz": 2.58, "highest_NQR_line_MHz": 0.767}}}, "structure": {"cell": {"a": 6.609, "b": 7.063, "c": 6.604, "beta": 104.58}, "sites": [["K", "2a", 0.2231, 0, 0.0626], ["U", "2a", 0.1409, 0.6579, 0.5285], ["H", "2a", 0.382, 0.6206, 0.1303], ["Si", "2a", 0.3557, 0.1608, 0.5769], ["O", "2a", 0.1076, 0.6588, 0.2457], ["O", "2a", 0.1578, 0.6611, 0.8074], ["O", "2a", 0.1918, 0.9833, 0.5296], ["O", "2a", 0.1892, 0.3345, 0.5325], ["O", "2a", 0.4767, 0.1687, 0.8278], ["O", "2a", 0.4868, 0.6564, 0.5726]], "relaxed_in": "r²SCAN", "starting_structure": "a calculated one from the Alexandria database"}, "ground_state": {"method": "r²SCAN", "program": "dft", "energy_above_hull_meV_per_atom": 0, "magnetic_order": "none"}, "notes_on_the_results": {"notes": ["Among the atoms of U, Vzz lies along 2 different directions.", "Where the asymmetry is near 1, Vzz's sign and axis say little."]}, "run_times": {"this_property": ["r²SCAN single point with electric field gradients (20 atoms, 144 k-points, 800 eV cutoff): 67 s on 16 vCPUs (Intel Xeon)."]}}